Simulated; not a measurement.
{"formula": "Na5Nd4Ge4O16F", "space_group": "I-4", "property": "band gap under pressure", "method": {"name": "r²SCAN, from cells of slightly less and more volume with the shape and atoms relaxed, at 0 K", "program": "our DFT code", "known_error": "In our tests of r²SCAN on nine mostly stiff crystals without moments, the gap's dE/d ln V was on average 1.0 eV from the measured one and its dE/dP 7 meV per GPa, though a soft crystal's error per GPa can be many times that; none of those tests used our PAW files with 4f in the core."}, "notes": ["With 4f held in the core, the band edges are those of the other electrons, and the real crystal may have a 4f level between them.", "The remaining notes are on the crystal's structure and ground state.", "Nd is calculated as trivalent, with its 4f electrons held in the core, so their moment and levels are left out. Its PAW file is pslibrary's, regenerated with an added f projector that was set by agreement with VASP.", "The gap in r²SCAN is usually too narrow, but the 4f levels that are left out, above all Pr's and Tb's, can really lie inside a wide gap, and make the real one narrower still."], "values": {"gap_slope_with_pressure_meV_per_GPa": 55.4, "gap_slope_with_log_volume_eV": -5.12, "least_direct_gap_slope_with_log_volume_eV": -5.12, "hydrostatic_bulk_modulus_GPa": 92.4}, "structure": {"cell": {"a": 12.043, "c": 5.692}, "sites": [["Na", "2a", 0, 0, 0], ["Na", "8g", 0.0873, 0.3953, 0.4749], ["Nd", "8g", 0.1156, 0.8182, 0.4741], ["Ge", "8g", 0.1026, 0.2479, 0.9894], ["O", "8g", 0.0345, 0.2167, 0.7249], ["O", "8g", 0.0463, 0.1731, 0.2234], ["O", "8g", 0.1071, 0.3912, 0.0412], ["O", "8g", 0.2044, 0.7603, 0.078], ["F", "2b", 0, 0, 0.5]], "relaxed_in": "r²SCAN", "starting_structure": "a calculated one from the Materials Project"}, "ground_state": {"method": "r²SCAN", "program": "our DFT code", "energy_above_hull_meV_per_atom": 4, "band_gap_eV": 4.59, "magnetic_order_without_4f_moments": "none"}, "notes_on_the_results": {"notes": ["With 2% less and more volume (steps of 0.02 in ln V), and the shape and atoms relaxed, the pressure changes by +1.92 and −1.77 GPa, which is a bulk modulus of 92.4 GPa. Each 1% of volume changes a by 0.35% and c by 0.31%.", "The r²SCAN gap changes by +103 meV when squeezed and by −102 meV when stretched, so dE/d ln V is −5.12 eV and dE/dP is 55.4 meV per GPa.", "The gap stays direct, so the least direct gap has nearly the same slope."]}, "run_times": {"this_property": ["Our DFT code, r²SCAN relaxation in a fixed cell, 5 runs (30 atoms, 81 k-points): from 23 s (2 steps) to 48 s (5 steps) on 16 vCPUs (AMD EPYC), summing to 2.8 min.", "Our DFT code, r²SCAN single point with band energies, 3 runs (30 atoms, 24 k-points, bands at 34 k-points): 15 to 18 s each on 16 vCPUs (AMD EPYC), summing to 50 s.", "Together these used 57 vCPU-minutes."]}}